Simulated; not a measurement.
{"formula": "CaMnIn5", "space_group": "P4/mmm", "property": "magnetocrystalline anisotropy and orbital moments", "method": {"name": "r²SCAN with spin–orbit coupling, in the projected form, by second variation, summed by tetrahedra", "program": "dft", "known_error": "On 20 ferromagnetic metals in our tests, given their measured structures and orders, it had the measured easy direction for 16 and the anisotropy constant within a factor of two for 10, but another order can reverse its sign. r²SCAN has no unique form for spins that can tilt. On 60 random magnets with small cells, in the DFT code but with smearing, older PAW data and coarser k-meshes, the spin–orbit part in its multicollinear form, which we trust less, differed from the projected form's by a median of 21%, and had the other sign for 6. In the projected form, second variation came within 10% of self-consistent runs for 56 of the 58 of those that had both."}, "notes": ["The anisotropy field is 2K/M, the magnetic hardness is √(K/μ₀M²), and the bound on the energy product is for a coercivity as large as that field.", "The anisotropy is for 0 K, and includes the dipolar energy. We haven't tested the orbital moments against measurements.", "An element's sites are numbered as they come in the structure.", "The remaining notes are on the crystal's structure and ground state.", "r²SCAN can give a metal moments that are too large, or that the real one lacks, and can choose the wrong order."], "caution": "The crystal's structure or ground state is in some doubt; see the notes after the results.", "structure": {"cell": {"a": 4.738, "c": 7.594}, "sites": [["Ca", "1a", 0, 0, 0], ["Mn", "1b", 0, 0, 0.5], ["In", "1c", 0.5, 0.5, 0], ["In", "4i", 0, 0.5, 0.2969]], "relaxed_in": "r²SCAN", "starting_structure": "a calculated one from the Alexandria database"}, "values": {"anisotropy_constant_MJ_per_m3": 0.12, "anisotropy_energy_meV_per_magnetic_atom": 0.13, "easy_axis": "c", "direction_is_clear_of_the_k_point_error": true, "anisotropy_field_T": 1.2, "magnetic_hardness_parameter": 1.59, "bound_on_the_energy_product_kJ_per_m3": 12, "spin_magnetisation_T": 0.25, "orbital_moments_μB": {"spins along c": {"Mn": 0.0, "In1": -0.002, "In2": -0.002}, "spins along a": {"Mn": 0.011, "In1": 0.0, "In2": -0.001}}}, "ground_state": {"method": "r²SCAN", "program": "dft", "energy_above_hull_meV_per_atom": 16, "magnetic_order": "ferromagnetic", "kind_of_order_is_decided_in_this_method": false}, "notes_on_the_results": {"notes": ["Spin–orbit coupling is added to the collinear state by second variation. In r²SCAN the spin moments within atomic spheres are Ca −0.03, Mn 3.83, In2 −0.03 μB.", "The easy axis is c. Spins at right angles to it, along a, cost 0.130 meV per magnetic atom more, so K = 0.122 MJ/m³, to within about 0.044 from the k-points and how they are summed.", "In meV per magnetic atom, the energy along a less that along c is made of +0.153 from spin–orbit coupling in second variation with smearing, −0.002 from removing the smearing and −0.021 from the dipolar fields between the atoms (without a sample's shape). Half the change in each element's spin–orbit energy is Ca −0.003, Mn −0.024, In +0.184. That splits what two elements cause together equally between them, and would add up to the first part if second order were exact.", "Orbital moments are means over a site's atoms, projected on orthogonalised (Löwdin) atomic orbitals, in second variation, and positive where parallel to the atom's spin.", "The dipolar part is summed over the spin density of the run without spin–orbit coupling. It leaves out each atom's field on itself, taking an atom to be all the points that lie nearest to it. With touching spheres as the atoms, it would be −0.023 meV per magnetic atom, in place of −0.021.", "In its projected form, r²SCAN sees the spin density only along the direction that is being tested, so a tilt of the spins away from that direction has no exchange field.", "The finest k-mesh has 1,728 points. The directions' energies are summed on it by tetrahedra, which have no smearing but converge more slowly with the k-mesh. The density, the spin and orbital moments and the elements' shares have a Gaussian smearing of 0.1 eV. The PAW data and the cutoff, of 528 eV, are the defaults of the DFT code.", "The remaining notes are on the crystal's structure and ground state.", "The magnetic order is undecided, since the lowest states are too close to rank with confidence."]}, "run_times": {"this_property": ["r²SCAN single point (7 atoms, 216 k-points, spin-polarised): 17 s on 4 vCPUs (Intel Xeon).", "NumPy and SciPy, dipolar sum over the spin density: 5 s on 4 vCPUs (Intel Xeon).", "r²SCAN single point with force-theorem magnetic anisotropy, continued from the converged state (7 atoms, 216 k-points, 1,728-point k-mesh for the non-self-consistent bands, spin-polarised): 2.2 min on 4 vCPUs (Intel Xeon).", "Together these used 10 vCPU-minutes."]}}